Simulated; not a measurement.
{"formula": "HgSbP", "space_group": "P3m1", "property": "optical response and colour of a metal", "method": {"name": "r²SCAN+rVV10", "program": "dft", "known_error": "In our tests on 21 metals, its reflectance near 633 nm missed the measured one by 4 percentage points in the median, but by 19 to 28 in copper, TiN and AuAl₂, and in an earlier test by 38 in VN."}, "notes": ["The spectrum is that of independent particles, without local fields or spin–orbit coupling. The free electrons' damping isn't calculated, but taken as 0.1 eV. The transitions between bands are smeared by 0.1 eV, and their lifetimes, which would smooth peaks and dips, are left out.", "A reflectance is a flat surface's at normal incidence, and the colour is that of its mirror reflection in daylight. They and ε are means over polarisations. The film is free-standing and has that mean ε, and the sunlight is AM1.5G. The sphere is far smaller than the wavelength, and a value for a range is a mean over photon energy.", "The lowest plasmon is taken as the first energy at which ε₁ rises through zero with an ε₂ under 2, or under 5 if that zero is sharp. The strongest peak of energy loss can lie far higher. Over 8 eV ε₁ often grazes zero, so the plasmon can be many eV wide, and another zero could have counted. Its energy hasn't been tested against measurement."], "caution": "The crystal's structure or ground state is in some doubt; see the notes after the results.", "structure": {"cell": {"a": 3.86, "c": 5.565}, "sites": [["Hg", "1a", 0, 0, 0], ["Sb", "1b", "1/3", "2/3", 0.4003], ["P", "1c", "2/3", "1/3", 0.658]], "relaxed_in": "r²SCAN+rVV10", "starting_structure": "a calculated one from the Alexandria database"}, "values": {"unscreened_plasma_energy_of_free_electrons_eV": 5.55, "least_unscreened_plasma_energy_over_polarisations_eV": 5.26, "polarisation_of_plasmon_and_onset": "along c", "lowest_plasmon_eV": 14.94, "interband_onset_eV": null, "reflectance_percent": {"450 nm": 70, "550 nm": 65, "633 nm": 58, "650 nm": 58}, "permittivity_at_633_nm": {"ε1": 7.1, "ε2": 32}, "interband_ε2": {"0.5 eV": 50, "0.75 eV": 31, "1 eV": 24, "1.25 eV": 22, "1.5 eV": 24, "2 eV": 33, "3 eV": 14, "5 eV": 5.8}, "colour_CIELAB": {"L*": 84, "a*": -2, "b*": -5, "C*": 5}, "sunlight_absorbed_by_an_opaque_piece_percent": 37, "daylight_through_a_10_nm_film_percent": 11, "width_of_hyperbolic_range_eV": 0.0, "absorption_of_a_small_sphere_in_water_um2_per_um3": {"400 to 700 nm": 9.3, "700 to 1350 nm": 5.0}, "mean_interband_ε2_from_800_to_2500_nm": 28}, "ground_state": {"method": "r²SCAN+rVV10", "program": "dft", "energy_above_hull_meV_per_atom": 122, "magnetic_order": "none"}, "notes_on_the_results": {"notes": ["The DFT code found the electrons' ground state again for the spectrum, with its own PAW datasets, at the structure that an earlier build had relaxed. The spectrum's ε₁ includes, at each photon energy, the part from the empty bands above those that are summed, and from the atoms' cores where their datasets allow that.", "The free electrons' plasma energy is 5.55 eV (5.3 across c and 6.1 along c). The plasmon is given for light polarised along c, where the crystal conducts best. That polarisation's ε₁ first rises through zero at 1.48 eV, but with an ε₂ of 24 that is too damped to count as a plasmon. The lowest zero that is sharp, or has little loss, is the plasmon at 14.94 eV.", "Up to 8 eV, the mean ε₂ of the transitions between bands has local peaks of 61 at 0.4 eV and 38 at 2.2 eV. For light polarised along c, the ε₂ of the transitions between bands is already over 1 at 0.3 eV, the lowest energy that is looked at, so no onset is given. A clear window, in which it stays under 1 just above the plasmon, is looked for only where the plasmon lies under 5 eV.", "At 633 nm, depending on the polarisation, it reflects 59% across c and 56% along c, a contrast of 3 points.", "The absorption of a small sphere of it in water has no strong, clear peak between 0.5 and 5 eV, but rises to 80 μm² per μm³ by 5 eV. The sphere's plasmon needs ε₁ near −3.5 and a small ε₂.", "From 1.18 eV to 1.48 eV, ε₁ is negative for one polarisation and positive for another. But to count as hyperbolic it has to be larger in size than ε₂ in both, and no such range is 0.05 eV wide. Within that stretch it comes nearest at 1.29 eV, where ε is 4.6 + 23i across c and −4.9 + 23i along c.", "ε₁ only grazes zero at the plasmon of 14.94 eV, so a small change in ε₁ would remove that crossing. At energies just above the plasmon it stays under 0.03, and it turns negative again at 15.23 eV. Its widest positive stretch after that is from 15.42 eV to the spectrum's end, at 19.37 eV.", "The remaining notes are on the crystal's structure and ground state.", "The crystal's relaxation moved far from the starting structure.", "The crystal's strongest bonds, judged by their lengths, formed layers before its relaxation, and now form a three-dimensional network."]}, "run_times": {"this_property": ["r²SCAN+rVV10 single point with independent-particle optics (3 atoms, 972 k-points, 22 empty bands, k·p interpolation between the k-points): 11 s on 16 vCPUs (Intel Xeon)."]}}